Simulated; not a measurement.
{"formula": "C16H13Br4N", "space_group": "P-1", "property": "spin–orbit splittings at the band edges", "method": {"name": "r²SCAN with spin–orbit coupling", "program": "dft", "known_error": "In our tests on 11 semiconductors with no atom heavier than tellurium, r²SCAN's split-off energies were typically 5% under the measured ones (in Carrier and Wei, arXiv:cond-mat/0403409), while its gaps are usually too narrow, and its spin splittings have had only one test against measurement (Sakano et al., arXiv:1205.3005)."}, "notes": ["The bands, and so the gap, were made self-consistent with spin–orbit coupling, with no atom moved.", "The crystal has an inversion, which with time reversal keeps every level twofold, so no band's spins are split.", "Coordinates of k are in the reciprocal axes of the conventional cell.", "The remaining notes are on the crystal's structure and ground state.", "In a crystal of molecules, the gap in r²SCAN+rVV10 was typically 35 to 45% narrower than by G₀W₀ in our tests."], "structure": {"cell": {"a": 8.526, "b": 9.502, "c": 11.202, "alpha": 86.84, "beta": 71.37, "gamma": 67.17}, "sites": [["C", "2i", 0.024, 0.299, 0.3671], ["C", "2i", 0.0411, 0.7557, 0.8164], ["C", "2i", 0.0493, 0.6507, 0.729], ["C", "2i", 0.0388, 0.0875, 0.1904], ["C", "2i", 0.1064, 0.1424, 0.3751], ["C", "2i", 0.1126, 0.0376, 0.2868], ["C", "2i", 0.1969, 0.0522, 0.4582], ["C", "2i", 0.231, 0.0887, 0.5631], ["C", "2i", 0.2328, 0.7509, 0.2457], ["C", "2i", 0.2559, 0.897, 0.4158], ["C", "2i", 0.3253, 0.9714, 0.6234], ["C", "2i", 0.3558, 0.7785, 0.4733], ["C", "2i", 0.3541, 0.28, 0.048], ["C", "2i", 0.3902, 0.8181, 0.5769], ["C", "2i", 0.4195, 0.6829, 0.1474], ["C", "2i", 0.4572, 0.7905, 0.0465], ["H", "2i", 0.0187, 0.381, 0.4333], ["H", "2i", 0.0446, 0.009, 0.1212], ["H", "2i", 0.1277, 0.7787, 0.2019], ["H", "2i", 0.1847, 0.2068, 0.5976], ["H", "2i", 0.2122, 0.6689, 0.3156], ["H", "2i", 0.2522, 0.3087, 1.0012], ["H", "2i", 0.3333, 0.3857, 0.0966], ["H", "2i", 0.3302, 0.2021, 0.1203], ["H", "2i", 0.3584, 0.8216, -0.0033], ["H", "2i", 0.4071, 0.6594, 0.4396], ["H", "2i", 0.4328, 0.5771, 0.1028], ["H", "2i", 0.4393, 0.8975, 0.0918], ["H", "2i", 0.4787, 0.3515, 0.8051], ["N", "2i", 0.2013, 0.8901, 0.3136], ["Br", "2i", 0.1282, 0.687, 0.9532], ["Br", "2i", 0.153, 0.4371, 0.7422], ["Br", "2i", 0.3573, 0.0254, 0.772], ["Br", "2i", 0.4685, 0.3423, 0.3471]], "relaxed_in": "r²SCAN+rVV10", "starting_structure": "a measured one from the Crystallography Open Database"}, "values": {"r²SCAN_gap_without_the_coupling_eV": 2.74, "r²SCAN_gap_with_the_coupling_eV": 2.74, "valence_top_at": "zone-boundary point k = (0.5, 0.5, 0.5)", "conduction_bottom_at": "zone-boundary point k = (0.5, 0, 0.5)", "valence_spin_splitting_meV": 0, "valence_spin_splitting_coefficient_α_eV_Å": 0, "conduction_spin_splitting_meV": 0, "conduction_spin_splitting_coefficient_α_eV_Å": 0}, "ground_state": {"method": "r²SCAN+rVV10", "program": "dft", "energy_above_hull_meV_per_atom": 194, "magnetic_order": "none"}, "notes_on_the_results": {"notes": ["Without the coupling, neither edge is a threefold level that lies clear of the other bands, so no split-off energy is given."]}, "run_times": {"this_property": ["r²SCAN single point, 2 runs (68 atoms): 11 s (18 k-points) and 26 s (60 k-points) on 16 vCPUs (AMD EPYC).", "r²SCAN single point with band energies, 3 runs (68 atoms, 18 k-points): from 11 s (bands at 15 k-points) to 80 s (bands at 98 k-points) on 16 vCPUs, summing to 2.3 min.", "r²SCAN+SOC single point with band energies (68 atoms, 18 k-points, with a search for the band edges over many further k-points): 33 s on 16 vCPUs (AMD EPYC).", "Together these used 55 vCPU-minutes."]}}